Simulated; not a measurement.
{"material": "amorphous Sc₀.₅Si₀.₅O₁.₂₇N₀.₃₂ on GaN", "family": "amorphous insulators on GaN and silicon carbide", "design": {"channel": "GaN", "host": "Sc", "guest": "Si", "share": 0.5, "nitrogen": 0.2}, "what": "one periodic stack of amorphous Sc₀.₅Si₀.₅O₁.₂₇N₀.₃₂ and GaN(0001), with two interfaces", "formula": "Ga120Sc23H18N137O64Si23", "method": "Quenched from the melt with the learned potential PET-MAD, and partly relaxed in r²SCAN with the channel's inner planes held. The barriers use this stack's line-up, HSE06 edges for the channel, and dielectric-dependent PBE0 edges for the vibrating glass. The channel is two mirrored halves, whose backs are capped with hydrogen and face each other across a gap.", "check_against_measurements": {"summary": "Barriers for holes were compared with 18 photoemission values from three groups, mostly of simple oxides on GaN. A change of insulator within one group's values was 0.63 eV off, against 1.03 eV for predicting no change, but among the metal oxides alone it was hardly better than predicting no change. Barriers for electrons failed the same check (1.6 eV off, no better than no change), and oxynitrides, the interface's own dipole and the other properties are unchecked.", "properties": {"barrier for holes": {"bar": "missed, with an error in a change of 0.63 eV, where 0.5 was allowed and predicting no change gives 1.03", "least_change_taken_as_resolved": "0.65 eV"}}, "failed": {"barrier for electrons": "an error in a change of 1.63 eV, against a bar of 0.50 and 1.60 for predicting no change"}}, "known_limit": "Against 12 measured cases on GaN and SiC, ten of this method's conduction edges were within about 0.8 eV, as often high as low. MgO's was about 3 eV too low, and that of an oxide of Al and Ti 1.5 eV too high. So a change in the barrier for electrons between insulators was no better than predicting none.", "caveats": ["By our own rule, a cell is partly crystallised if its cations' strongest Bragg peak is over half a perfect crystal's. Glassy ones have 0.15 to 0.4 of it, and some lie between.", "The hybrid's gaps of these glasses can miss those of real films by about 2 eV either way. Silica's is 9.9 eV against a measured 8.9 (Afanas'ev and Stesmans, 2000), and MgO's barriers on GaN are 2.3 eV for holes and 0.1 for electrons, against a measured 1.2 and 2.8 (Supardan and colleagues, 2019)."], "against_photoemission": "This very pair wasn't compared. In the check's SiO₂ on GaN, the barrier for holes is within 0.1 eV of the median of 2 series of measurements (whose values span 1.2 eV). Nitrogen moves the valence edge, and this design may miss by another amount.", "quench_ps": 13.8, "partly_crystallised": false, "strongest_bragg_peak_of_the_cations": 0.256, "barriers_ev": {"electrons": 2.492, "holes": 0.229}, "r2scan_gap_at_one_k_point_ev": 0.945, "largest_force_left_ev_angstrom": 0.046, "structure_from_learned_potential": {"lattice_angstrom": [[9.567, 5.524, 0.0], [-9.567, 5.524, 0.0], [0.0, 0.0, 46.034]], "sites_fractional": [["Ga", 0.0011, 0.4964, 0.6095], ["Ga", 0.1618, 0.8266, 0.6113], ["Ga", 0.9955, 0.9967, 0.6078], ["Ga", 0.1621, 0.3295, 0.6103], ["Ga", 0.3336, 0.6687, 0.6098], ["Ga", 0.3272, 0.1635, 0.6065], ["Ga", 0.5022, 0.5016, 0.6108], ["Ga", 0.6663, 0.8327, 0.6113], ["Ga", 0.495, 0.0091, 0.6088], ["Ga", 0.6676, 0.332, 0.6025], ["Ga", 0.8337, 0.6701, 0.608], ["Ga", 0.8291, 0.1654, 0.6121], ["N", 0.1657, 0.6639, 0.5952], ["N", 0.3244, 0.9955, 0.5951], ["N", 0.1638, 0.1661, 0.5943], ["N", 0.3332, 0.4985, 0.5968], ["N", 0.5007, 0.8401, 0.597], ["N", 0.4986, 0.332, 0.5962], ["N", 0.6642, 0.6645, 0.5953], ["N", 0.8303, 0.0007, 0.5959], ["N", 0.6658, 0.1661, 0.5938], ["N", 0.8334, 0.5003, 0.5953], ["N", 0.0021, 0.8338, 0.5946], ["N", 0.9964, 0.3287, 0.5957], ["Ga", 0.1669, 0.6667, 0.5532], ["Ga", 0.3316, 0.9981, 0.5528], ["Ga", 0.1654, 0.1668, 0.5524], ["Ga", 0.3329, 0.4997, 0.5539], ["Ga", 0.5006, 0.834, 0.5539], ["Ga", 0.4989, 0.3339, 0.5523], ["Ga", 0.6661, 0.6668, 0.5532], ["Ga", 0.8325, 0.0002, 0.5536], ["Ga", 0.6673, 0.165, 0.5519], ["Ga", 0.8354, 0.5017, 0.5523], ["Ga", 0.0015, 0.8341, 0.5528], ["Ga", 0.9993, 0.3321, 0.5535], ["N", 0.0, 0.5, 0.5392], ["N", 0.1667, 0.8333, 0.5392], ["N", 0.0, 0.0, 0.5392], ["N", 0.1667, 0.3333, 0.5392], ["N", 0.3333, 0.6667, 0.5392], ["N", 0.3333, 0.1667, 0.5392], ["N", 0.5, 0.5, 0.5392], ["N", 0.6667, 0.8333, 0.5392], ["N", 0.5, 0.0, 0.5392], ["N", 0.6667, 0.3333, 0.5392], ["N", 0.8333, 0.6667, 0.5392], ["N", 0.8333, 0.1667, 0.5392], ["Ga", 0.0, 0.5, 0.4967], ["Ga", 0.1667, 0.8333, 0.4967], ["Ga", 0.0, 0.0, 0.4967], ["Ga", 0.1667, 0.3333, 0.4967], ["Ga", 0.3333, 0.6667, 0.4967], ["Ga", 0.3333, 0.1667, 0.4967], ["Ga", 0.5, 0.5, 0.4967], ["Ga", 0.6667, 0.8333, 0.4967], ["Ga", 0.5, 0.0, 0.4967], ["Ga", 0.6667, 0.3333, 0.4967], ["Ga", 0.8333, 0.6667, 0.4967], ["Ga", 0.8333, 0.1667, 0.4967], ["N", 0.1667, 0.6667, 0.4828], ["N", 0.3333, 1.0, 0.4828], ["N", 0.1667, 0.1667, 0.4828], ["N", 0.3333, 0.5, 0.4828], ["N", 0.5, 0.8333, 0.4828], ["N", 0.5, 0.3333, 0.4828], ["N", 0.6667, 0.6667, 0.4828], ["N", 0.8333, 1.0, 0.4828], ["N", 0.6667, 0.1667, 0.4828], ["N", 0.8333, 0.5, 0.4828], ["N", 0.0, 0.8333, 0.4828], ["N", 1.0, 0.3333, 0.4828], ["Ga", 0.1667, 0.6667, 0.4402], ["Ga", 0.3333, 1.0, 0.4402], ["Ga", 0.1667, 0.1667, 0.4402], ["Ga", 0.3333, 0.5, 0.4402], ["Ga", 0.5, 0.8333, 0.4402], ["Ga", 0.5, 0.3333, 0.4402], ["Ga", 0.6667, 0.6667, 0.4402], ["Ga", 0.8333, 1.0, 0.4402], ["Ga", 0.6667, 0.1667, 0.4402], ["Ga", 0.8333, 0.5, 0.4402], ["Ga", 0.0, 0.8333, 0.4402], ["Ga", 1.0, 0.3333, 0.4402], ["N", 0.0, 0.5, 0.4263], ["N", 0.1667, 0.8333, 0.4263], ["N", 0.0, 0.0, 0.4263], ["N", 0.1667, 0.3333, 0.4263], ["N", 0.3333, 0.6667, 0.4263], ["N", 0.3333, 0.1667, 0.4263], ["N", 0.5, 0.5, 0.4263], ["N", 0.6667, 0.8333, 0.4263], ["N", 0.5, 0.0, 0.4263], ["N", 0.6667, 0.3333, 0.4263], ["N", 0.8333, 0.6667, 0.4263], ["N", 0.8333, 0.1667, 0.4263], ["Ga", 0.0, 0.5, 0.3838], ["Ga", 0.1667, 0.8333, 0.3838], ["Ga", 0.0, 0.0, 0.3838], ["Ga", 0.1667, 0.3333, 0.3838], ["Ga", 0.3333, 0.6667, 0.3838], ["Ga", 0.3333, 0.1667, 0.3838], ["Ga", 0.5, 0.5, 0.3838], ["Ga", 0.6667, 0.8333, 0.3838], ["Ga", 0.5, 0.0, 0.3838], ["Ga", 0.6667, 0.3333, 0.3838], ["Ga", 0.8333, 0.6667, 0.3838], ["Ga", 0.8333, 0.1667, 0.3838], ["N", 0.1667, 0.6667, 0.3699], ["N", 0.3333, 1.0, 0.3699], ["N", 0.1667, 0.1667, 0.3699], ["N", 0.3333, 0.5, 0.3699], ["N", 0.5, 0.8333, 0.3699], ["N", 0.5, 0.3333, 0.3699], ["N", 0.6667, 0.6667, 0.3699], ["N", 0.8333, 1.0, 0.3699], ["N", 0.6667, 0.1667, 0.3699], ["N", 0.8333, 0.5, 0.3699], ["N", 0.0, 0.8333, 0.3699], ["N", 1.0, 0.3333, 0.3699], ["H", 0.3333, 1.0, 0.3478], ["H", 0.1667, 0.1667, 0.3478], ["H", 0.3333, 0.5, 0.3478], ["H", 0.5, 0.8333, 0.3478], ["H", 0.6667, 0.6667, 0.3478], ["H", 0.6667, 0.1667, 0.3478], ["H", 0.8333, 0.5, 0.3478], ["H", 0.0, 0.8333, 0.3478], ["H", 1.0, 0.3333, 0.3478], ["Ga", 0.9983, 0.4922, 0.0023], ["Ga", 0.178, 0.8312, 0.0019], ["Ga", 0.9945, 0.9902, 0.9973], ["Ga", 0.1666, 0.3268, 0.0005], ["Ga", 0.3268, 0.6568, 0.9953], ["Ga", 0.3323, 0.1659, 0.0033], ["Ga", 0.5016, 0.4991, 0.0013], ["Ga", 0.6678, 0.8298, 0.0063], ["Ga", 0.4753, 0.9815, 0.9998], ["Ga", 0.6635, 0.3277, 0.0004], ["Ga", 0.8396, 0.6607, 0.9998], ["Ga", 0.834, 0.1629, 0.999], ["N", 0.1678, 0.6581, 0.014], ["N", 0.332, 0.0038, 0.0183], ["N", 0.1592, 0.1571, 0.0137], ["N", 0.332, 0.4983, 0.014], ["N", 0.495, 0.8229, 0.0115], ["N", 0.5004, 0.3331, 0.0146], ["N", 0.6737, 0.6653, 0.0137], ["N", 0.8325, 0.9964, 0.0147], ["N", 0.6573, 0.153, 0.011], ["N", 0.8307, 0.4939, 0.0155], ["N", 0.0053, 0.8289, 0.0127], ["N", 0.0, 0.3262, 0.0145], ["Ga", 0.1674, 0.6653, 0.0563], ["Ga", 0.3334, 0.0008, 0.0587], ["Ga", 0.1652, 0.1652, 0.0562], ["Ga", 0.3325, 0.5004, 0.056], ["Ga", 0.4973, 0.8315, 0.0563], ["Ga", 0.5004, 0.3333, 0.0568], ["Ga", 0.668, 0.665, 0.0571], ["Ga", 0.8353, 0.0015, 0.057], ["Ga", 0.6655, 0.1647, 0.0552], ["Ga", 0.8332, 0.4995, 0.057], ["Ga", 0.0012, 0.8335, 0.0557], ["Ga", 0.0005, 0.3325, 0.0566], ["N", 0.0, 0.5, 0.0703], ["N", 0.1667, 0.8333, 0.0703], ["N", 0.0, 0.0, 0.0703], ["N", 0.1667, 0.3333, 0.0703], ["N", 0.3333, 0.6667, 0.0703], ["N", 0.3333, 0.1667, 0.0703], ["N", 0.5, 0.5, 0.0703], ["N", 0.6667, 0.8333, 0.0703], ["N", 0.5, 0.0, 0.0703], ["N", 0.6667, 0.3333, 0.0703], ["N", 0.8333, 0.6667, 0.0703], ["N", 0.8333, 0.1667, 0.0703], ["Ga", 0.0, 0.5, 0.1128], ["Ga", 0.1667, 0.8333, 0.1128], ["Ga", 0.0, 0.0, 0.1128], ["Ga", 0.1667, 0.3333, 0.1128], ["Ga", 0.3333, 0.6667, 0.1128], ["Ga", 0.3333, 0.1667, 0.1128], ["Ga", 0.5, 0.5, 0.1128], ["Ga", 0.6667, 0.8333, 0.1128], ["Ga", 0.5, 0.0, 0.1128], ["Ga", 0.6667, 0.3333, 0.1128], ["Ga", 0.8333, 0.6667, 0.1128], ["Ga", 0.8333, 0.1667, 0.1128], ["N", 0.1667, 0.6667, 0.1267], ["N", 0.3333, 1.0, 0.1267], ["N", 0.1667, 0.1667, 0.1267], ["N", 0.3333, 0.5, 0.1267], ["N", 0.5, 0.8333, 0.1267], ["N", 0.5, 0.3333, 0.1267], ["N", 0.6667, 0.6667, 0.1267], ["N", 0.8333, 1.0, 0.1267], ["N", 0.6667, 0.1667, 0.1267], ["N", 0.8333, 0.5, 0.1267], ["N", 0.0, 0.8333, 0.1267], ["N", 1.0, 0.3333, 0.1267], ["Ga", 0.1667, 0.6667, 0.1693], ["Ga", 0.3333, 1.0, 0.1693], ["Ga", 0.1667, 0.1667, 0.1693], ["Ga", 0.3333, 0.5, 0.1693], ["Ga", 0.5, 0.8333, 0.1693], ["Ga", 0.5, 0.3333, 0.1693], ["Ga", 0.6667, 0.6667, 0.1693], ["Ga", 0.8333, 1.0, 0.1693], ["Ga", 0.6667, 0.1667, 0.1693], ["Ga", 0.8333, 0.5, 0.1693], ["Ga", 0.0, 0.8333, 0.1693], ["Ga", 1.0, 0.3333, 0.1693], ["N", 0.0, 0.5, 0.1832], ["N", 0.1667, 0.8333, 0.1832], ["N", 0.0, 0.0, 0.1832], ["N", 0.1667, 0.3333, 0.1832], ["N", 0.3333, 0.6667, 0.1832], ["N", 0.3333, 0.1667, 0.1832], ["N", 0.5, 0.5, 0.1832], ["N", 0.6667, 0.8333, 0.1832], ["N", 0.5, 0.0, 0.1832], ["N", 0.6667, 0.3333, 0.1832], ["N", 0.8333, 0.6667, 0.1832], ["N", 0.8333, 0.1667, 0.1832], ["Ga", 0.0, 0.5, 0.2257], ["Ga", 0.1667, 0.8333, 0.2257], ["Ga", 0.0, 0.0, 0.2257], ["Ga", 0.1667, 0.3333, 0.2257], ["Ga", 0.3333, 0.6667, 0.2257], ["Ga", 0.3333, 0.1667, 0.2257], ["Ga", 0.5, 0.5, 0.2257], ["Ga", 0.6667, 0.8333, 0.2257], ["Ga", 0.5, 0.0, 0.2257], ["Ga", 0.6667, 0.3333, 0.2257], ["Ga", 0.8333, 0.6667, 0.2257], ["Ga", 0.8333, 0.1667, 0.2257], ["N", 0.1667, 0.6667, 0.2396], ["N", 0.3333, 1.0, 0.2396], ["N", 0.1667, 0.1667, 0.2396], ["N", 0.3333, 0.5, 0.2396], ["N", 0.5, 0.8333, 0.2396], ["N", 0.5, 0.3333, 0.2396], ["N", 0.6667, 0.6667, 0.2396], ["N", 0.8333, 1.0, 0.2396], ["N", 0.6667, 0.1667, 0.2396], ["N", 0.8333, 0.5, 0.2396], ["N", 0.0, 0.8333, 0.2396], ["N", 1.0, 0.3333, 0.2396], ["H", 0.3333, 1.0, 0.2617], ["H", 0.1667, 0.1667, 0.2617], ["H", 0.3333, 0.5, 0.2617], ["H", 0.5, 0.8333, 0.2617], ["H", 0.6667, 0.6667, 0.2617], ["H", 0.6667, 0.1667, 0.2617], ["H", 0.8333, 0.5, 0.2617], ["H", 0.0, 0.8333, 0.2617], ["H", 1.0, 0.3333, 0.2617], ["O", 0.445, 0.494, 0.7028], ["O", 0.0176, 0.009, 0.6479], ["N", 0.0589, 0.9382, 0.8409], ["O", 0.7731, 0.8392, 0.8624], ["N", 0.6259, 0.1404, 0.8843], ["Sc", 0.3148, 0.4999, 0.6716], ["O", 0.1946, 0.0151, 0.7417], ["O", 0.6864, 0.8182, 0.6495], ["O", 0.5544, 0.3685, 0.7867], ["O", 0.491, 0.581, 0.8687], ["O", 0.3523, 0.4118, 0.9163], ["Sc", 0.9336, 0.719, 0.7443], ["N", 0.4975, 0.0677, 0.6488], ["O", 0.4088, 0.3169, 0.8347], ["Sc", 0.9816, 0.8191, 0.932], ["O", 0.7005, 0.0207, 0.748], ["Si", 0.1479, 0.1526, 0.6603], ["Sc", 0.2487, 0.886, 0.7696], ["Si", 0.9014, 0.0612, 0.9401], ["O", 0.6416, 0.4514, 0.8757], ["Sc", 0.8013, 0.7926, 0.6766], ["O", 0.8688, 0.6918, 0.6467], ["O", 0.6944, 0.0579, 0.8358], ["O", 0.5031, 0.5272, 0.9625], ["O", 0.8985, 0.7078, 0.8935], ["O", 0.1648, 0.4403, 0.7002], ["O", 0.6081, 0.5886, 0.8179], ["O", 0.9935, 0.488, 0.6491], ["Sc", 0.7377, 0.3438, 0.8744], ["Si", 0.8328, 0.0362, 0.7276], ["O", 0.1018, 0.6996, 0.9178], ["O", 0.1495, 0.1186, 0.6947], ["Si", 0.9137, 0.951, 0.8448], ["Sc", 0.6923, 0.9845, 0.882], ["O", 0.695, 0.3009, 0.8314], ["Si", 0.5953, 0.0814, 0.757], ["Si", 0.1205, 0.5027, 0.863], ["N", 0.9893, 0.8473, 0.7826], ["O", 0.4979, 0.49, 0.6512], ["Sc", 0.5117, 0.8328, 0.7281], ["O", 0.6303, 0.1394, 0.7909], ["O", 0.1849, 0.9746, 0.9295], ["N", 0.8584, 0.9749, 0.8104], ["Si", 0.3203, 0.0017, 0.9491], ["Si", 0.8415, 0.4795, 0.9505], ["O", 0.8666, 0.6409, 0.9589], ["O", 0.4522, 0.7614, 0.8355], ["O", 0.5081, 0.8104, 0.8929], ["O", 0.0699, 0.3634, 0.8831], ["Si", 0.6403, 0.067, 0.6658], ["Si", 0.8571, 0.1189, 0.8237], ["Sc", 0.3544, 0.8353, 0.6736], ["Sc", 0.7282, 0.639, 0.8555], ["Sc", 0.3158, 0.8362, 0.8441], ["O", 0.885, 0.6609, 0.8299], ["Si", 0.0618, 0.2137, 0.8815], ["N", 0.3056, 0.8696, 0.9698], ["O", 0.9264, 0.2565, 0.8052], ["O", 0.9415, 0.4859, 0.7035], ["Sc", 0.5032, 0.6772, 0.7981], ["O", 0.3247, 0.0905, 0.7874], ["N", 0.7248, 0.5783, 0.6959], ["Sc", 0.1295, 0.5629, 0.727], ["O", 0.1697, 0.7974, 0.651], ["O", 0.7717, 0.887, 0.7115], ["O", 0.2261, 0.3326, 0.962], ["Sc", 0.9779, 0.3233, 0.6782], ["O", 0.1691, 0.8002, 0.8141], ["N", 0.154, 0.3037, 0.6517], ["O", 0.7715, 0.9823, 0.9186], ["O", 0.2081, 0.2192, 0.8752], ["Sc", 0.3135, 0.7702, 0.9158], ["Sc", 0.1422, 0.3693, 0.7956], ["Sc", 0.433, 0.3783, 0.8777], ["N", 0.4389, 0.9363, 0.7555], ["O", 0.3036, 0.1597, 0.6486], ["Si", 0.4264, 0.1484, 0.67], ["O", 0.3142, 0.0142, 0.6919], ["Si", 0.252, 0.1526, 0.7652], ["O", 0.503, 0.6839, 0.7557], ["O", 0.3295, 0.2877, 0.7461], ["O", 0.0372, 0.1535, 0.9158], ["Si", 0.9772, 0.9983, 0.7836], ["O", 0.9742, 0.476, 0.9633], ["N", 0.2635, 0.6442, 0.8769], ["O", 0.8494, 0.4677, 0.9148], ["O", 0.1476, 0.4822, 0.8302], ["O", 0.173, 0.4697, 0.7588], ["N", 0.1359, 0.152, 0.7913], ["Si", 0.1662, 0.9892, 0.7066], ["O", 0.0284, 0.8337, 0.7027], ["Si", 0.0168, 0.7997, 0.8168], ["O", 0.9388, 0.033, 0.752], ["Si", 0.4321, 0.6866, 0.8682], ["O", 0.3362, 0.9257, 0.8832], ["Sc", 0.2526, 0.1138, 0.8264], ["O", 0.657, 0.2391, 0.7435], ["N", 0.3673, 0.4699, 0.7932], ["Sc", 0.2449, 0.1955, 0.9263], ["Si", 0.354, 0.4809, 0.9478], ["O", 0.3504, 0.1521, 0.9629], ["N", 0.5607, 0.952, 0.6912], ["O", 0.8997, 0.1779, 0.7096], ["O", 0.8825, 0.1661, 0.9613], ["Sc", 0.737, 0.4113, 0.7147], ["Sc", 0.9854, 0.6442, 0.6699], ["O", 0.9849, 0.5307, 0.8688], ["Si", 0.4829, 0.4298, 0.8077], ["N", 0.9478, 0.9545, 0.9576], ["Sc", 0.3571, 0.4779, 0.7447], ["O", 0.4086, 0.195, 0.8994], ["O", 0.323, 0.6128, 0.9531], ["Si", 0.6026, 0.1329, 0.8259], ["O", 0.1068, 0.7148, 0.7486], ["N", 0.5397, 0.3019, 0.6851], ["O", 0.3134, 0.7173, 0.7093], ["O", 0.8125, 0.5184, 0.7542], ["N", 0.9301, 0.109, 0.8583], ["O", 0.4383, 0.0415, 0.8331], ["Sc", 0.7199, 0.3623, 0.7828], ["O", 0.3463, 0.6724, 0.6497], ["Si", 0.9685, 0.6102, 0.8972], ["Si", 0.4623, 0.0808, 0.8958], ["Si", 0.5583, 0.4674, 0.6833], ["O", 0.6909, 0.3617, 0.9614], ["O", 0.4506, 0.0174, 0.9293], ["N", 0.7976, 0.1695, 0.6523]]}, "structure_after_r2scan": {"lattice_angstrom": [[9.567, 5.524, 0.0], [-9.567, 5.524, 0.0], [0.0, 0.0, 46.034]], "sites_fractional": [["Ga", 0.0007, 0.4981, 0.6095], ["Ga", 0.1618, 0.8278, 0.6115], ["Ga", 0.9963, 0.9985, 0.6079], ["Ga", 0.1624, 0.3316, 0.6103], ["Ga", 0.3341, 0.6708, 0.6098], ["Ga", 0.3273, 0.1648, 0.6067], ["Ga", 0.5021, 0.5029, 0.611], ["Ga", 0.6672, 0.8343, 0.6114], ["Ga", 0.4952, 0.0107, 0.6089], ["Ga", 0.6672, 0.3326, 0.6035], ["Ga", 0.8336, 0.6717, 0.6084], ["Ga", 0.8291, 0.1673, 0.6119], ["N", 0.1658, 0.6655, 0.5953], ["N", 0.3245, 0.997, 0.5952], ["N", 0.1645, 0.1679, 0.5943], ["N", 0.3337, 0.5006, 0.5967], ["N", 0.5015, 0.8418, 0.597], ["N", 0.4984, 0.3331, 0.5962], ["N", 0.6643, 0.6658, 0.5953], ["N", 0.8312, 0.0022, 0.5959], ["N", 0.6656, 0.1674, 0.5938], ["N", 0.8328, 0.5014, 0.5955], ["N", 0.0024, 0.8353, 0.5947], ["N", 0.9966, 0.3305, 0.5957], ["Ga", 0.1669, 0.6669, 0.5534], ["Ga", 0.3314, 0.9982, 0.553], ["Ga", 0.1655, 0.167, 0.5526], ["Ga", 0.3329, 0.5, 0.554], ["Ga", 0.5008, 0.8344, 0.5541], ["Ga", 0.499, 0.3341, 0.5527], ["Ga", 0.6662, 0.667, 0.5534], ["Ga", 0.8326, 0.0004, 0.5538], ["Ga", 0.6673, 0.1653, 0.5521], ["Ga", 0.835, 0.5017, 0.5527], ["Ga", 0.0016, 0.8342, 0.553], ["Ga", 0.9993, 0.3323, 0.5537], ["N", 0.0, 0.5, 0.5392], ["N", 0.1667, 0.8333, 0.5392], ["N", 0.0, 0.0, 0.5392], ["N", 0.1667, 0.3333, 0.5392], ["N", 0.3333, 0.6667, 0.5392], ["N", 0.3333, 0.1667, 0.5392], ["N", 0.5, 0.5, 0.5392], ["N", 0.6667, 0.8333, 0.5392], ["N", 0.5, 0.0, 0.5392], ["N", 0.6667, 0.3333, 0.5392], ["N", 0.8333, 0.6667, 0.5392], ["N", 0.8333, 0.1667, 0.5392], ["Ga", 0.0, 0.5, 0.4967], ["Ga", 0.1667, 0.8333, 0.4967], ["Ga", 0.0, 0.0, 0.4967], ["Ga", 0.1667, 0.3333, 0.4967], ["Ga", 0.3333, 0.6667, 0.4967], ["Ga", 0.3333, 0.1667, 0.4967], ["Ga", 0.5, 0.5, 0.4967], ["Ga", 0.6667, 0.8333, 0.4967], ["Ga", 0.5, 0.0, 0.4967], ["Ga", 0.6667, 0.3333, 0.4967], ["Ga", 0.8333, 0.6667, 0.4967], ["Ga", 0.8333, 0.1667, 0.4967], ["N", 0.1667, 0.6667, 0.4828], ["N", 0.3333, 1.0, 0.4828], ["N", 0.1667, 0.1667, 0.4828], ["N", 0.3333, 0.5, 0.4828], ["N", 0.5, 0.8333, 0.4828], ["N", 0.5, 0.3333, 0.4828], ["N", 0.6667, 0.6667, 0.4828], ["N", 0.8333, 1.0, 0.4828], ["N", 0.6667, 0.1667, 0.4828], ["N", 0.8333, 0.5, 0.4828], ["N", 0.0, 0.8333, 0.4828], ["N", 1.0, 0.3333, 0.4828], ["Ga", 0.1667, 0.6667, 0.4402], ["Ga", 0.3333, 1.0, 0.4402], ["Ga", 0.1667, 0.1667, 0.4402], ["Ga", 0.3333, 0.5, 0.4402], ["Ga", 0.5, 0.8333, 0.4402], ["Ga", 0.5, 0.3333, 0.4402], ["Ga", 0.6667, 0.6667, 0.4402], ["Ga", 0.8333, 1.0, 0.4402], ["Ga", 0.6667, 0.1667, 0.4402], ["Ga", 0.8333, 0.5, 0.4402], ["Ga", 0.0, 0.8333, 0.4402], ["Ga", 1.0, 0.3333, 0.4402], ["N", 0.0, 0.5, 0.4263], ["N", 0.1667, 0.8333, 0.4263], ["N", 0.0, 0.0, 0.4263], ["N", 0.1667, 0.3333, 0.4263], ["N", 0.3333, 0.6667, 0.4263], ["N", 0.3333, 0.1667, 0.4263], ["N", 0.5, 0.5, 0.4263], ["N", 0.6667, 0.8333, 0.4263], ["N", 0.5, 0.0, 0.4263], ["N", 0.6667, 0.3333, 0.4263], ["N", 0.8333, 0.6667, 0.4263], ["N", 0.8333, 0.1667, 0.4263], ["Ga", 0.0, 0.5, 0.3838], ["Ga", 0.1667, 0.8333, 0.3838], ["Ga", 0.0, 0.0, 0.3838], ["Ga", 0.1667, 0.3333, 0.3838], ["Ga", 0.3333, 0.6667, 0.3838], ["Ga", 0.3333, 0.1667, 0.3838], ["Ga", 0.5, 0.5, 0.3838], ["Ga", 0.6667, 0.8333, 0.3838], ["Ga", 0.5, 0.0, 0.3838], ["Ga", 0.6667, 0.3333, 0.3838], ["Ga", 0.8333, 0.6667, 0.3838], ["Ga", 0.8333, 0.1667, 0.3838], ["N", 0.1667, 0.6667, 0.3699], ["N", 0.3333, 1.0, 0.3699], ["N", 0.1667, 0.1667, 0.3699], ["N", 0.3333, 0.5, 0.3699], ["N", 0.5, 0.8333, 0.3699], ["N", 0.5, 0.3333, 0.3699], ["N", 0.6667, 0.6667, 0.3699], ["N", 0.8333, 1.0, 0.3699], ["N", 0.6667, 0.1667, 0.3699], ["N", 0.8333, 0.5, 0.3699], ["N", 0.0, 0.8333, 0.3699], ["N", 1.0, 0.3333, 0.3699], ["H", 0.3333, 1.0, 0.3478], ["H", 0.1667, 0.1667, 0.3478], ["H", 0.3333, 0.5, 0.3478], ["H", 0.5, 0.8333, 0.3478], ["H", 0.6667, 0.6667, 0.3478], ["H", 0.6667, 0.1667, 0.3478], ["H", 0.8333, 0.5, 0.3478], ["H", 0.0, 0.8333, 0.3478], ["H", 1.0, 0.3333, 0.3478], ["Ga", 0.0006, 0.4957, 0.0018], ["Ga", 0.1812, 0.8353, 0.0012], ["Ga", 0.9965, 0.9945, 0.9971], ["Ga", 0.1688, 0.3304, 0.0001], ["Ga", 0.3294, 0.6591, 0.9956], ["Ga", 0.3347, 0.1699, 0.003], ["Ga", 0.504, 0.5024, 0.0014], ["Ga", 0.6699, 0.8327, 0.0057], ["Ga", 0.4773, 0.9853, 0.9991], ["Ga", 0.6662, 0.332, 0.9996], ["Ga", 0.842, 0.6644, 0.9996], ["Ga", 0.8361, 0.1665, 0.999], ["N", 0.1703, 0.6623, 0.0138], ["N", 0.3343, 0.0071, 0.0181], ["N", 0.1619, 0.1612, 0.0136], ["N", 0.3342, 0.5008, 0.0143], ["N", 0.497, 0.8266, 0.0115], ["N", 0.5033, 0.3365, 0.0145], ["N", 0.6762, 0.6686, 0.0138], ["N", 0.8341, 0.9994, 0.0146], ["N", 0.6596, 0.1571, 0.0108], ["N", 0.8333, 0.4973, 0.0154], ["N", 0.0076, 0.8326, 0.0124], ["N", 0.0024, 0.3301, 0.0145], ["Ga", 0.1675, 0.6658, 0.0561], ["Ga", 0.3334, 0.001, 0.0584], ["Ga", 0.1653, 0.1657, 0.0561], ["Ga", 0.3326, 0.5005, 0.0561], ["Ga", 0.4975, 0.832, 0.0561], ["Ga", 0.5008, 0.3336, 0.0567], ["Ga", 0.6683, 0.6656, 0.0569], ["Ga", 0.8353, 0.0018, 0.0568], ["Ga", 0.6654, 0.1651, 0.0549], ["Ga", 0.8333, 0.4998, 0.0568], ["Ga", 0.0016, 0.8339, 0.0555], ["Ga", 0.0009, 0.3331, 0.0564], ["N", 0.0, 0.5, 0.0703], ["N", 0.1667, 0.8333, 0.0703], ["N", 0.0, 0.0, 0.0703], ["N", 0.1667, 0.3333, 0.0703], ["N", 0.3333, 0.6667, 0.0703], ["N", 0.3333, 0.1667, 0.0703], ["N", 0.5, 0.5, 0.0703], ["N", 0.6667, 0.8333, 0.0703], ["N", 0.5, 0.0, 0.0703], ["N", 0.6667, 0.3333, 0.0703], ["N", 0.8333, 0.6667, 0.0703], ["N", 0.8333, 0.1667, 0.0703], ["Ga", 0.0, 0.5, 0.1128], ["Ga", 0.1667, 0.8333, 0.1128], ["Ga", 0.0, 0.0, 0.1128], ["Ga", 0.1667, 0.3333, 0.1128], ["Ga", 0.3333, 0.6667, 0.1128], ["Ga", 0.3333, 0.1667, 0.1128], ["Ga", 0.5, 0.5, 0.1128], ["Ga", 0.6667, 0.8333, 0.1128], ["Ga", 0.5, 0.0, 0.1128], ["Ga", 0.6667, 0.3333, 0.1128], ["Ga", 0.8333, 0.6667, 0.1128], ["Ga", 0.8333, 0.1667, 0.1128], ["N", 0.1667, 0.6667, 0.1267], ["N", 0.3333, 1.0, 0.1267], ["N", 0.1667, 0.1667, 0.1267], ["N", 0.3333, 0.5, 0.1267], ["N", 0.5, 0.8333, 0.1267], ["N", 0.5, 0.3333, 0.1267], ["N", 0.6667, 0.6667, 0.1267], ["N", 0.8333, 1.0, 0.1267], ["N", 0.6667, 0.1667, 0.1267], ["N", 0.8333, 0.5, 0.1267], ["N", 0.0, 0.8333, 0.1267], ["N", 1.0, 0.3333, 0.1267], ["Ga", 0.1667, 0.6667, 0.1693], ["Ga", 0.3333, 1.0, 0.1693], ["Ga", 0.1667, 0.1667, 0.1693], ["Ga", 0.3333, 0.5, 0.1693], ["Ga", 0.5, 0.8333, 0.1693], ["Ga", 0.5, 0.3333, 0.1693], ["Ga", 0.6667, 0.6667, 0.1693], ["Ga", 0.8333, 1.0, 0.1693], ["Ga", 0.6667, 0.1667, 0.1693], ["Ga", 0.8333, 0.5, 0.1693], ["Ga", 0.0, 0.8333, 0.1693], ["Ga", 1.0, 0.3333, 0.1693], ["N", 0.0, 0.5, 0.1832], ["N", 0.1667, 0.8333, 0.1832], ["N", 0.0, 0.0, 0.1832], ["N", 0.1667, 0.3333, 0.1832], ["N", 0.3333, 0.6667, 0.1832], ["N", 0.3333, 0.1667, 0.1832], ["N", 0.5, 0.5, 0.1832], ["N", 0.6667, 0.8333, 0.1832], ["N", 0.5, 0.0, 0.1832], ["N", 0.6667, 0.3333, 0.1832], ["N", 0.8333, 0.6667, 0.1832], ["N", 0.8333, 0.1667, 0.1832], ["Ga", 0.0, 0.5, 0.2257], ["Ga", 0.1667, 0.8333, 0.2257], ["Ga", 0.0, 0.0, 0.2257], ["Ga", 0.1667, 0.3333, 0.2257], ["Ga", 0.3333, 0.6667, 0.2257], ["Ga", 0.3333, 0.1667, 0.2257], ["Ga", 0.5, 0.5, 0.2257], ["Ga", 0.6667, 0.8333, 0.2257], ["Ga", 0.5, 0.0, 0.2257], ["Ga", 0.6667, 0.3333, 0.2257], ["Ga", 0.8333, 0.6667, 0.2257], ["Ga", 0.8333, 0.1667, 0.2257], ["N", 0.1667, 0.6667, 0.2396], ["N", 0.3333, 1.0, 0.2396], ["N", 0.1667, 0.1667, 0.2396], ["N", 0.3333, 0.5, 0.2396], ["N", 0.5, 0.8333, 0.2396], ["N", 0.5, 0.3333, 0.2396], ["N", 0.6667, 0.6667, 0.2396], ["N", 0.8333, 1.0, 0.2396], ["N", 0.6667, 0.1667, 0.2396], ["N", 0.8333, 0.5, 0.2396], ["N", 0.0, 0.8333, 0.2396], ["N", 1.0, 0.3333, 0.2396], ["H", 0.3333, 1.0, 0.2617], ["H", 0.1667, 0.1667, 0.2617], ["H", 0.3333, 0.5, 0.2617], ["H", 0.5, 0.8333, 0.2617], ["H", 0.6667, 0.6667, 0.2617], ["H", 0.6667, 0.1667, 0.2617], ["H", 0.8333, 0.5, 0.2617], ["H", 0.0, 0.8333, 0.2617], ["H", 1.0, 0.3333, 0.2617], ["O", 0.4468, 0.5006, 0.7027], ["O", 0.0195, 0.0145, 0.6477], ["N", 0.0682, 0.9554, 0.8409], ["O", 0.7825, 0.8562, 0.8624], ["N", 0.632, 0.1534, 0.8835], ["Sc", 0.3162, 0.5067, 0.6721], ["O", 0.1982, 0.025, 0.7417], ["O", 0.6879, 0.8208, 0.6495], ["O", 0.5625, 0.383, 0.7871], ["O", 0.4993, 0.5962, 0.8691], ["O", 0.359, 0.4251, 0.9164], ["Sc", 0.9376, 0.7297, 0.7452], ["N", 0.4981, 0.0739, 0.6485], ["O", 0.414, 0.33, 0.8349], ["Sc", 0.9894, 0.8304, 0.9319], ["O", 0.7033, 0.0305, 0.7484], ["Si", 0.1486, 0.1581, 0.6604], ["Sc", 0.2522, 0.896, 0.7698], ["Si", 0.906, 0.0707, 0.94], ["O", 0.6489, 0.4647, 0.875], ["Sc", 0.8014, 0.7966, 0.6773], ["O", 0.8706, 0.6974, 0.6467], ["O", 0.7007, 0.0703, 0.8356], ["O", 0.5078, 0.5349, 0.9629], ["O", 0.9056, 0.7218, 0.894], ["O", 0.1638, 0.4475, 0.6998], ["O", 0.6139, 0.6026, 0.8181], ["O", 0.9924, 0.492, 0.6488], ["Sc", 0.7454, 0.3582, 0.8742], ["Si", 0.8347, 0.0436, 0.7281], ["O", 0.1087, 0.7131, 0.918], ["O", 0.1498, 0.1251, 0.6947], ["Si", 0.9229, 0.9679, 0.8447], ["Sc", 0.6999, 0.9973, 0.8815], ["O", 0.7037, 0.3141, 0.8313], ["Si", 0.5973, 0.0905, 0.7575], ["Si", 0.1274, 0.5154, 0.8639], ["N", 0.9978, 0.8605, 0.783], ["O", 0.4971, 0.4937, 0.6511], ["Sc", 0.517, 0.8411, 0.7284], ["O", 0.6315, 0.1488, 0.7913], ["O", 0.1919, 0.988, 0.9286], ["N", 0.8672, 0.9904, 0.8104], ["Si", 0.326, 0.0147, 0.9487], ["Si", 0.8468, 0.4886, 0.9501], ["O", 0.8721, 0.6493, 0.9589], ["O", 0.4577, 0.7746, 0.8359], ["O", 0.5154, 0.8256, 0.8929], ["O", 0.0699, 0.3764, 0.8846], ["Si", 0.6414, 0.0741, 0.6659], ["Si", 0.8635, 0.1332, 0.8233], ["Sc", 0.3552, 0.8396, 0.6742], ["Sc", 0.7335, 0.6544, 0.8556], ["Sc", 0.3233, 0.8518, 0.8446], ["O", 0.8924, 0.6774, 0.8306], ["Si", 0.0662, 0.2288, 0.882], ["N", 0.308, 0.8791, 0.9687], ["O", 0.9306, 0.2697, 0.8043], ["O", 0.9435, 0.4936, 0.7036], ["Sc", 0.5084, 0.6902, 0.7981], ["O", 0.3326, 0.1019, 0.7869], ["N", 0.7259, 0.5836, 0.6957], ["Sc", 0.1323, 0.5706, 0.7274], ["O", 0.1701, 0.8004, 0.6511], ["O", 0.7711, 0.894, 0.7119], ["O", 0.2299, 0.3414, 0.9618], ["Sc", 0.9791, 0.3299, 0.6784], ["O", 0.1759, 0.8126, 0.8147], ["N", 0.1551, 0.3092, 0.6515], ["O", 0.7766, 0.993, 0.9185], ["O", 0.2139, 0.236, 0.8766], ["Sc", 0.3215, 0.7846, 0.916], ["Sc", 0.1494, 0.38, 0.7959], ["Sc", 0.4413, 0.3933, 0.8777], ["N", 0.442, 0.9442, 0.7554], ["O", 0.3036, 0.1641, 0.6486], ["Si", 0.4266, 0.1533, 0.6701], ["O", 0.3132, 0.0191, 0.6918], ["Si", 0.2598, 0.1643, 0.7648], ["O", 0.511, 0.6936, 0.7559], ["O", 0.3394, 0.2984, 0.7456], ["O", 0.0406, 0.1642, 0.9161], ["Si", 0.9849, 0.0112, 0.7836], ["O", 0.9785, 0.483, 0.9629], ["N", 0.2711, 0.6557, 0.878], ["O", 0.8566, 0.4813, 0.9144], ["O", 0.1538, 0.4894, 0.8315], ["O", 0.1794, 0.4783, 0.7588], ["N", 0.1441, 0.1651, 0.7906], ["Si", 0.1667, 0.9965, 0.7068], ["O", 0.0284, 0.8416, 0.703], ["Si", 0.0245, 0.8149, 0.8174], ["O", 0.9431, 0.0408, 0.7518], ["Si", 0.4391, 0.7004, 0.8686], ["O", 0.343, 0.9388, 0.8839], ["Sc", 0.2627, 0.1264, 0.8259], ["O", 0.6589, 0.2476, 0.7438], ["N", 0.3737, 0.482, 0.7934], ["Sc", 0.2491, 0.2071, 0.9249], ["Si", 0.359, 0.4898, 0.948], ["O", 0.3551, 0.1629, 0.9629], ["N", 0.5612, 0.9583, 0.6911], ["O", 0.9004, 0.1843, 0.7097], ["O", 0.8864, 0.1743, 0.9614], ["Sc", 0.7399, 0.4207, 0.7154], ["Sc", 0.985, 0.6475, 0.6702], ["O", 0.9947, 0.5488, 0.8684], ["Si", 0.4899, 0.4431, 0.808], ["N", 0.9519, 0.9631, 0.9574], ["Sc", 0.3651, 0.4884, 0.745], ["O", 0.415, 0.2079, 0.899], ["O", 0.3288, 0.6215, 0.9538], ["Si", 0.6086, 0.1459, 0.8265], ["O", 0.1121, 0.7269, 0.748], ["N", 0.541, 0.3074, 0.6847], ["O", 0.3195, 0.721, 0.7094], ["O", 0.8201, 0.5282, 0.7546], ["N", 0.939, 0.1266, 0.858], ["O", 0.4434, 0.0564, 0.8336], ["Sc", 0.7261, 0.3721, 0.783], ["O", 0.3463, 0.6773, 0.6496], ["Si", 0.9762, 0.6247, 0.8972], ["Si", 0.4698, 0.0947, 0.8959], ["Si", 0.5592, 0.4726, 0.6833], ["O", 0.6958, 0.3697, 0.9609], ["O", 0.4593, 0.0337, 0.9296], ["N", 0.7981, 0.1746, 0.6518]]}, "definitions": "The barrier for holes is the channel's valence edge less the insulator's, and that for electrons is the insulator's conduction edge less the channel's. By our own rule, the glass's valence edge passes over one filled level for every 20 anions, which in oxides usually puts it 0.2 to 0.7 eV under the highest, and with nitrogen can put it further. Its conduction edge passes over up to as many empty levels that are spread over fewer than ten atoms.", "run_times": ["r²SCAN and HSE06 on the channel's crystal (4 atoms): 11 s on 16 vCPUs (Intel Xeon).", "melt, quench and vibrations of the glass with PET-MAD, 6 runs (114 atoms): 1,713 to 3,330 s each on 4 vCPUs (AMD EPYC, Intel Xeon).", "r²SCAN relaxation of the glass in the DFT code, 6 runs (114 atoms): 130 to 407 s each on 16 vCPUs (AMD EPYC).", "levels of the glass in the DFT code, once with HSE06 and twice with dielectric-dependent PBE0, 6 runs (114 atoms): 219 to 658 s each on 16 vCPUs (AMD EPYC, Intel Xeon).", "melt and quench of the insulator on the channel with PET-MAD, 10 runs (295 atoms): 896 to 2,031 s each on 16 vCPUs (AMD EPYC, Intel Xeon).", "r²SCAN relaxation of the stack in the DFT code, 10 runs (385 atoms): 502 to 906 s each on 16 vCPUs (Intel Xeon)."]}